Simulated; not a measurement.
{"formula": "Ca3Zn4Ga2", "space_group": "C2/m", "property": "Bader charges", "method": {"name": "r²SCAN, with Bader's analysis of the density", "program": "our DFT code", "known_error": "In our tests on over 100 crystals, our DFT code's and VASP's mean charges of an element differed by 0.01 e in the median, and by about 0.3 e at most, in perchlorates, where our DFT code's match a calculation with all the electrons."}, "notes": ["Sites are numbered by element in the order of the structure's list, and are given only where an element's atoms differ by 0.05 e or more.", "A Bader charge is not an oxidation state: in a salt it's usually smaller, and in an alloy it also counts how the atoms share the space.", "Our own script averages the atoms' charges, and gives any maximum of the density on a bond between two like atoms of a non-metal or metalloid to those atoms.", "Electrons between the atoms, as in an electride, count as an atom's unless the density has a maximum there."], "values": {"mean_charges_e": {"Ca": 1.36, "Zn": -0.58, "Ga": -0.88}, "charges_of_unlike_sites_e": {"Zn1": -0.55, "Zn2": -0.62}, "mean_basin_volumes_Å3": {"Ca": 14.2, "Zn": 23.5, "Ga": 26.9}}, "structure": {"cell": {"a": 10.663, "b": 4.463, "c": 8.581, "beta": 111.15}, "sites": [["Ca", "2a", 0, 0, 0], ["Ca", "4i", 0.3391, 0, 0.3303], ["Zn", "4i", 0.0672, 0, 0.398], ["Zn", "4i", 0.2816, 0, 0.9464], ["Ga", "4i", 0.382, 0, 0.7162]], "relaxed_in": "r²SCAN", "starting_structure": "a calculated one from the Alexandria database"}, "ground_state": {"method": "r²SCAN", "program": "our DFT code", "energy_above_hull_meV_per_atom": 21, "magnetic_order": "none"}, "run_times": {"this_property": ["Our DFT code, r²SCAN single point with Bader charges (9 atoms, 480 k-points): 12 s on 16 vCPUs (AMD EPYC)."]}}